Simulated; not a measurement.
{"formula": "Tl2Ti4O9", "space_group": "C2/m", "property": "elastic stiffness", "method": {"name": "r²SCAN, from the stresses under small strains with the atoms relaxed, at 0 K", "program": "dft", "known_error": "In our tests of r²SCAN on semiconductors and insulators without moments, the bulk modulus was typically 6% from the measured one (167 crystals), and the shear modulus 4%, mostly too high (57)."}, "notes": ["The values leave out spin–orbit coupling.", "The remaining notes are on the crystal's structure and ground state.", "In a wide-gap oxide of Ti, V, Nb, Ta, Mo or W, the gap in r²SCAN is typically 0 to 15% below the measured edge of absorption, by our tests."], "caution": "Some of these results are doubtful; see the notes after them.", "structure": {"cell": {"a": 19.281, "b": 3.764, "c": 12.091, "beta": 106.79}, "sites": [["Tl", "4i", 0.0108, 0, 0.3211], ["Tl", "4i", 0.0836, 0, 0.086], ["Ti", "4i", 0.2545, 0, 0.8326], ["Ti", "4i", 0.2961, 0, 0.6033], ["Ti", "4i", 0.3349, 0, 0.377], ["Ti", "4i", 0.371, 0, 0.1376], ["O", "4i", 0.156, 0, 0.8561], ["O", "4i", 0.1948, 0, 0.6418], ["O", "4i", 0.2314, 0, 0.4222], ["O", "4i", 0.2672, 0, 0.2006], ["O", "4i", 0.3152, 0, 0.9727], ["O", "4i", 0.3342, 0, 0.7575], ["O", "4i", 0.372, 0, 0.5376], ["O", "4i", 0.4092, 0, 0.3177], ["O", "4i", 0.4571, 0, 0.1236]], "relaxed_in": "r²SCAN", "starting_structure": "a measured one from the Crystallography Open Database"}, "values": {"bulk_modulus_GPa": null, "shear_modulus_GPa": null, "young_modulus_GPa": null, "poisson_ratio": null, "elastically_stable": null, "elastic_constants_GPa": null, "density_g_per_cm3": 5.88}, "ground_state": {"method": "r²SCAN", "program": "dft", "energy_above_hull_meV_per_atom": 1, "magnetic_order": "none"}, "notes_on_the_results": {"notes": ["A strain of about 1% moves atoms by up to 0.42 Å, too far for the stresses to be taken as linear in it, so there are no reliable elastic constants. The crystal is very soft along that motion, or unstable. Atoms of the site Tl2, counting that element's sites in the structure's order, move furthest, one of them roughly along b, under the strain ε₅ = +1.5%, ε₆ = −1.5% (x along a and y in the plane of a and b).", "A linear fit to the stresses all the same gives, in GPa, C₁₁ = 46.5, C₁₂ = 38.2, C₁₃ = 40.5, C₂₂ = 204, C₂₃ = 58.1, C₃₃ = 132, C₄₄ = 39.5, C₅₅ = 31.8, C₆₆ = −20.9, C₁₅ = 0.2, C₂₅ = −2.3, C₃₅ = −29.9, C₄₆ = −37.9 (atoms relaxed under strains of about 1%, x along a and y in the plane of a and b). By those the crystal would be mechanically unstable, but such a fit can't show that it is. These numbers may be far off, and don't count as results."]}, "run_times": {"this_property": ["r²SCAN relaxation in a fixed cell for the elastic constants, 6 runs (30 atoms, 60 k-points): from 1.8 min (7 steps) to 8.6 min (8 steps) on 4 vCPUs, summing to 26 min.", "r²SCAN relaxation in a fixed cell for the elastic constants, 2 runs (30 atoms, 60 k-points): 32 s (8 steps) and 74 s (9 steps) on 16 vCPUs (AMD EPYC).", "Together these used 2.2 vCPU-hours."]}}